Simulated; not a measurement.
{"formula": "BeGeSb2", "space_group": "I-42d", "property": "surface energy and band edges", "of": {"face": "(1 1 2)", "terminations": ["Sb, with Sb at 0.20 Å and BeGe at 0.95 Å beneath it as cut", "BeGe, with Sb at 0.74 Å beneath it as cut"]}, "method": {"name": "r²SCAN+rVV10 on a slab", "program": "dft"}, "notes": ["The cut breaks 3.4 Be–Sb (2.44 Å) and 3.4 Ge–Sb (2.64 Å) bonds per nm², for the two new faces together.", "The slab's two sides differ, so its energy and stress are their means, and any pair of numbers is in the order of the terminations.", "The slab is bare and stoichiometric. A learned potential (PET-OMat) chose its cut.", "The values leave out spin–orbit coupling.", "The remaining notes are on the crystal's structure and ground state.", "With spin–orbit coupling a gap in r²SCAN+rVV10 is usually too narrow, so it needn't be nearer the real one than the gap without."], "caution": "Some of these results are doubtful; see the notes after them.", "values": {"mean_surface_energy_J_per_m2": null, "ionisation_energy_eV": null, "electron_affinity_eV": null}, "structure": {"cell": {"a": 5.845, "c": 11.744}, "sites": [["Be", "4a", 0, 0, 0], ["Ge", "4b", 0, 0, 0.5], ["Sb", "8d", 0.22, 0.25, 0.125]], "relaxed_in": "r²SCAN+rVV10", "starting_structure": "a calculated one from the Alexandria database", "slab": {"atoms": 48, "thickness_A": 20.3, "surface_cell": {"a": 7.18, "b": 8.27, "gamma": 90.0}}}, "ground_state": {"method": "r²SCAN+rVV10", "program": "dft", "energy_above_hull_meV_per_atom": 15, "magnetic_order": "none"}, "notes_on_the_results": {"notes": ["As cut, the slab seems to have an electric field inside, from a polar cut or from charge that passes between its sides, and it wasn't relaxed. Another termination of this face needn't have one. Such a field tilts a slab's levels, and makes its energy depend on its thickness. So its figures are unreliable, and none is given as a value.", "The remaining notes are on the crystal's structure and ground state.", "In r²SCAN+rVV10, a gap as narrow as this crystal's is often half the real one, or less."], "on_the_method": {"known_error": "None applies, since it gives no value."}}, "run_times": {"this_property": ["The learned potential PET-OMat, first guess at the structure, which DFT may not use (8 atoms): 12 s on 4 vCPUs (AMD EPYC).", "The learned potential PET-OMat, screening and relaxations of candidate slabs, 4 runs (at most 128 atoms): from 40 s (1 face) to 4.9 min (13 faces) on 16 vCPUs (AMD EPYC), summing to 7.7 min.", "r²SCAN+rVV10 single point, 26 runs: from 14 s (16 atoms, 84 k-points) to 3.0 min (64 atoms, 40 k-points, cell with vacuum) on 16 vCPUs (AMD EPYC), summing to 24 min.", "r²SCAN+rVV10 single point, 5 runs: from 14 s (8 atoms, 150 k-points) to 31 s (16 atoms, 105 k-points) on 4 vCPUs (AMD EPYC), summing to 2.0 min.", "r²SCAN+rVV10 single point, 2 runs (8 atoms): 56 s (1,024 k-points) and 1.9 min (1,120 k-points) on 4 vCPUs.", "r²SCAN+rVV10 single point (24 atoms, 64 k-points, cell with vacuum): 44 s on 16 vCPUs (AMD EPYC).", "r²SCAN+rVV10 relaxation in a fixed cell, 11 runs (cell with vacuum): from 25 s (24 atoms, 16 k-points, 5 steps) to 3.7 min (64 atoms, 24 k-points, 4 steps) on 16 vCPUs (AMD EPYC), summing to 15 min.", "r²SCAN+rVV10 single point with band energies, 3 runs (64 atoms, cell with vacuum): from 2.3 min (15 k-points, bands at 18 k-points) to 3.4 min (40 k-points, bands at 17 k-points) on 16 vCPUs (AMD EPYC), summing to 8.1 min.", "r²SCAN+rVV10 single point with band energies, 2 runs (8 atoms, bands at 1 k-point): 7 s (75 k-points) and 10 s (5×5×5 k-mesh) on 4 vCPUs (AMD EPYC).", "HSE06 single point with band energies, 2 runs (8 atoms, 75 k-points): 16 s (bands at 2 k-points) and 23 s (bands at 3 k-points) on 16 vCPUs (AMD EPYC).", "HSE06 single point, 5 runs (cell with vacuum): from 68 s (24 atoms, 9 k-points) to 4.0 min (48 atoms, 6 k-points) on 16 vCPUs (AMD EPYC), summing to 12 min.", "r²SCAN+rVV10 relaxation in a fixed cell (24 atoms, 16 k-points, cell with vacuum, 4 steps): 1.8 min on 4 vCPUs (Intel Xeon 6975P-C).", "r²SCAN+rVV10 relaxation in a fixed cell (24 atoms, 36 k-points, cell with vacuum, 4 steps): 5 s on one H100 GPU.", "Together these used 19 vCPU-hours and 5 s of an H100.", "These runs were for 7 cuts of its faces together."]}}